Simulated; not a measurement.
{"property": "how strain changes a hop's barrier", "host": "rutile SnO2", "formula": "SnO2", "defect": "an interstitial Cl", "symbol": "Cl_i", "method": "Plane-wave PAW DFT, in a supercell of 120 sites with one k-point away from Γ, Gaussian smearing of 0.01 eV and no symmetry, at 0 K and without vibrations, dispersion or spin–orbit coupling. The starts are the lowest form and the highest saddle of the lowest path for long-range travel that a search with elastic bands had found in r²SCAN, without strain and with an older build. r²SCAN relaxed the atoms to 0.005 eV/Å without strain, and to 0.01 at each strain of the series. The saddle, to twice those forces, came from a minimum-mode search that tested its curvature and order once but not its ends, and was mostly followed by relaxations across that mode and our own Newton steps along it. HSE06 and PBEsol each moved the atoms again, without strain. Each method has its own lattice and elastic constants, and its cutoff's middle is 570 eV in r²SCAN, 510 eV in HSE06 and 510 eV in PBEsol. Each relaxed cell was searched for lower electronic states. A strained one starts from the unstrained structure and magnetic order, so another form may come lower under strain. Dipoles come from the stress less the perfect supercell's, averaged over the defect's own symmetry. Charged formation energies have Kumagai and Oba's correction, with r²SCAN's static permittivity and its slope in the strain. Their dipoles take the band edge's own slope, in place of the program's estimated offset. A barrier is a plain difference of energies.", "known_error": "This kind missed its check against measurements. The main methods missed five measured migration volumes, all small, by 93% of their mean size on average. Only one was in a host with a gap, germanium, where r²SCAN has the right sign but over twice the size. No saddle's anisotropy was checked. A migration volume can depend on the supercell's size, mostly in oxides and Ge. In r²SCAN a larger supercell changed 13 of 77 migration volumes by over 10% and 0.5 Å³, with a median of 19% among those. Ten of them were among the 32 in oxides, and two among the five in Ge.", "definitions": "Strain and stress are positive in tension. The conventional cell's a lies along x and its b in the plane of x and y, and tensors are listed as xx, yy, zz, yz, xz and xy. The elastic dipole is minus the formation energy's slope in the strain, with the atoms' chemical potentials fixed. The relaxation volume is that energy's slope in the pressure, where 1 Å³ is 6.24 meV/GPa. It's the crystal's change of volume at a fixed number of sites. An atom's listed neighbours are only its nearest, and may leave out bonds that are over about a tenth longer. A charged defect's values depend on where its electrons go, and have the Fermi level tied to the valence band's top unless they name the conduction band. Where a strain splits either edge, dipoles and slopes take its mean. The barrier is the saddle's energy over the lowest form's, which needn't lie beside it, and leaves out the defect's formation. The migration dipole is the saddle's less the mean over the lowest form's orientations, and a positive migration volume means that pressure raises the barrier. Under biaxial strain the crystal is a film on the named plane with a free face, and under uniaxial stress a bar along the named direction with free sides, both by linear elasticity. Slopes are for the printed orientation under each equivalent plane or direction. The series takes at each sign the one that lowers the energy most, as if the defect could turn, and does so for the form and the saddle separately, so it gives the easiest copy of this hop, which needn't be enough for long-range travel. The barrier's slopes hold only while a strain splits the lowest form's orientations by less than kT.", "notes": ["In its lowest form the added Cl has taken a site of O, and the lattice nearby has made room for the O that it ousted.", "The search for this path had a higher r²SCAN barrier in a larger supercell, so the barrier here, and any rate from it, probably depends on the cell's size.", "Another form lay within 0.15 eV of the lowest, and could fall below it under strain.", "This charge needn't be the stable one at a given Fermi level.", "The series changes the barrier by more than the margin at which the search met another saddle on this path. No such rival was strained, so at the larger strains this needn't be the barrier to travel.", "Without strain, one such path runs only along one line, or any equivalent one, and the search found none as low that spreads further."], "host_crystal": {"space_group": "P4_2/mnm", "a_b_c_Å": {"r²SCAN": [4.76, 4.76, 3.201], "HSE06": [4.755, 4.755, 3.188], "PBEsol": [4.769, 4.769, 3.212]}, "volume_per_atom_Å3": {"r²SCAN": 12.08, "HSE06": 12.01, "PBEsol": 12.18}, "bulk_modulus_GPa": {"r²SCAN": 203, "HSE06": 206, "PBEsol": 187}, "elastic_constants_in_r²SCAN_GPa": {"C11": 255, "C12": 174, "C13": 152, "C33": 437, "C44": 100, "C66": 205}, "band_gap_eV": {"r²SCAN": 1.78, "HSE06": 2.94, "PBEsol": 0.92}, "gap_under_pressure_meV_per_GPa": {"r²SCAN": 53.5, "HSE06": 55.0, "PBEsol": 53.6}}, "lowest_form": {"charge": 1, "net_spin_μB": 0, "structure_in_r²SCAN": {"point_group_within_0.1_Å": "1", "in_words": "One Cl has 3 Sn at 2.38 to 2.43 Å and 4 O at 2.74 to 2.85 Å, and lies 0.28 Å from a site of O, which in the perfect crystal has 3 neighbours at a mean 2.06 Å. One O has 1 O at 1.47 Å and 1 Sn at 2.03 Å, and lies 0.87 Å from a site of O, which in the perfect crystal has 3 neighbours at a mean 2.06 Å. One O has 1 O at 1.47 Å and 2 Sn at 2.04 to 2.14 Å, and lies 0.62 Å from a site of O, which in the perfect crystal has 3 neighbours at a mean 2.06 Å. The host's other largest moves are Sn by 0.50 Å and O by 0.33 Å.", "nearest_atoms_Å": ["Cl 1.51 0.43 1.03", "O -1.14 -0.67 -0.08", "O -0.37 0.24 -0.95", "Sn 0.18 -1.54 1.18", "Sn 0.41 -1.15 -2.22", "Sn -2.15 1.35 -0.54", "Sn 2.87 1.44 -0.70", "Sn 2.86 1.45 2.78", "O -1.23 -2.85 1.12", "O 3.65 2.23 1.05", "O -0.69 -0.32 2.68", "O 1.29 2.77 -0.58"]}, "Bader_charges_and_volumes_in_r²SCAN": "Cl -0.60 e and 18.8 Å³; O -0.71 e and 10.2 Å³; O -0.71 e and 9.9 Å³; the perfect host's O -1.31 e and 13.2 Å³; the perfect host's Sn +2.63 e and 9.9 Å³", "elastic_dipole_eV": {"r²SCAN": [19.2, 21.6, 27.5, -3.0, -2.2, 10.4], "HSE06": [19.5, 22.3, 27.9, -3.3, -2.0, 10.0], "PBEsol": [16.9, 20.1, 25.2, -2.9, -1.7, 8.8]}, "relaxation_volume_Å3": {"r²SCAN": 17.1, "HSE06": 17.2, "PBEsol": 16.8}, "relaxation_volume_with_the_Fermi_level_at_the_conduction_band_Å3": {"r²SCAN": 25.7, "HSE06": 26.0, "PBEsol": 25.4}}, "saddle": {"charge": 1, "net_spin_μB": 0, "structure_in_r²SCAN": {"point_group_within_0.1_Å": "1", "in_words": "One Cl lies between the sites, with 1 O at 1.69 Å and 1 Sn at 2.30 Å. One O has 1 Cl at 1.69 Å and 2 Sn at 2.05 to 2.19 Å, and lies 0.54 Å from a site of O, which in the perfect crystal has 3 neighbours at a mean 2.06 Å. The host's other largest moves are Sn by 0.49 Å, O by 0.36 Å and Sn by 0.34 Å.", "nearest_atoms_Å": ["O 0.14 0.78 0.29", "Cl -0.14 -0.78 -0.29", "Sn -0.97 1.34 1.91", "Sn -1.00 1.45 -1.46", "O 0.81 -2.44 -1.44", "Sn 2.00 -1.41 0.30"]}, "Bader_charges_and_volumes_in_r²SCAN": "Cl +0.15 e and 14.3 Å³; O -0.93 e and 10.6 Å³", "elastic_dipole_eV": {"r²SCAN": [20.4, 24.5, 17.6, 0.7, 2.0, -15.9], "HSE06": [20.7, 25.1, 17.8, 0.6, 1.9, -17.0], "PBEsol": [18.2, 21.9, 15.6, 0.5, 1.9, -15.2]}, "relaxation_volume_Å3": {"r²SCAN": 17.0, "HSE06": 17.2, "PBEsol": 16.6}, "relaxation_volume_with_the_Fermi_level_at_the_conduction_band_Å3": {"r²SCAN": 25.6, "HSE06": 26.0, "PBEsol": 25.2}}, "hop": {"largest_moves_between_its_ends": "Cl by (0.9, -0.2, -1.1) Å", "barrier_eV": {"r²SCAN": 0.58, "HSE06": 0.62, "PBEsol": 0.3}, "migration_dipole_eV": {"r²SCAN": [0.0, 4.1, -9.9, 0.7, 2.0, -15.9], "HSE06": [-0.2, 4.2, -10.1, 0.6, 1.9, -17.0], "PBEsol": [-0.3, 3.4, -9.7, 0.5, 1.9, -15.2]}, "migration_volume_Å3": {"r²SCAN": -0.1, "HSE06": 0.0, "PBEsol": -0.3}, "slopes_of_the_barrier": {"meV_per_%_of_biaxial_strain": {"(0 0 1)": {"r²SCAN": -109, "HSE06": -109, "PBEsol": -99}}, "meV_per_%_of_strain_under_uniaxial_stress": {"[1 0 0]": {"r²SCAN": 11, "HSE06": 12, "PBEsol": 10}, "[0 1 0]": {"r²SCAN": -55, "HSE06": -58, "PBEsol": -49}}}, "classical_rates_with_an_assumed_prefactor_of_1e13_per_s": {"at_400_°C": {"log10_of_hops_per_s": {"r²SCAN": 8.7, "HSE06": 8.4, "PBEsol": 10.7}, "factor_at_1_GPa_of_pressure": {"r²SCAN": 1.0, "HSE06": 1.0, "PBEsol": 1.0}, "range_of_the_methods_in_decades": 2.4}}}, "agreement_of_the_methods": "Each of the defect's volumes and slopes has 3 methods. Of the 7 that aren't close to zero, they agree on every sign, and their range is a median 3% of the largest size.", "series_in_r²SCAN": {"hydrostatic_pressure": {"volume_change_%": [-1.5, 0.0, 1.5], "pressure_GPa": [3.18, 0.0, -2.92], "lowest_form": {"mean_distance_from_Cl_to_its_3_nearest_Sn_Å": [2.403, 2.414, 2.425]}, "saddle": {"mean_distance_from_Cl_to_its_1_nearest_O_Å": [1.691, 1.688, 1.685]}, "barrier_eV": [0.576, 0.577, 0.579]}, "biaxial_strain_on_(0 0 1)": {"strain_%": [-2.0, -1.0, 0.0, 1.0, 2.0], "stress_GPa": [-6.9, -3.34, 0.0, 3.11, 6.0], "volume_change_per_unit_strain": 1.31, "lowest_form": {"mean_distance_from_Cl_to_its_3_nearest_Sn_Å": [2.398, 2.405, 2.414, 2.424, 2.435]}, "saddle": {"mean_distance_from_Cl_to_its_1_nearest_O_Å": [1.7, 1.691, 1.688, 1.687, 1.686]}, "barrier_eV": [0.775, 0.683, 0.577, 0.466, 0.354]}, "uniaxial_stress_along_[1 0 0]_unless_another_is_named": {"strain_%": [-1.0, 0.0, 1.0], "stress_GPa": [-1.27, 0.0, 1.29], "volume_change_per_unit_strain": 0.26, "lowest_form": {"direction": ["[1 0 0]", null, "[0 1 0]"], "mean_distance_from_Cl_to_its_3_nearest_Sn_Å": [2.415, 2.414, 2.419]}, "saddle": {"direction": ["[1 0 0]", null, "[0 1 0]"], "mean_distance_from_Cl_to_its_1_nearest_O_Å": [1.69, 1.688, 1.689]}, "barrier_eV": [0.588, 0.577, 0.544]}}, "run_times": ["r²SCAN relaxation and search for lower states of the perfect supercell, in the DFT code (120 atoms): 69 s on 8 vCPUs (AMD EPYC).", "r²SCAN relaxation and search for lower states, in the DFT code (121 atoms): 160 s on 8 vCPUs (Intel Xeon).", "r²SCAN relaxations and searches for lower states under strain of the perfect supercell, in the DFT code, 4 runs (120 atoms): 148 to 257 s each on 8 vCPUs (AMD EPYC, Intel Xeon).", "r²SCAN relaxations and searches for lower states under strain, in the DFT code (121 atoms): 1,640 s on 8 vCPUs (Intel Xeon).", "r²SCAN saddle search and search for lower states, in the DFT code (121 atoms): 975 s on 8 vCPUs (Intel Xeon).", "r²SCAN saddle searches and searches for lower states under strain, in the DFT code (121 atoms): 941 s on 8 vCPUs (AMD EPYC).", "HSE06 relaxation and search for lower states of the perfect supercell, in the DFT code (120 atoms): 27 s on one H200.", "HSE06 relaxation and search for lower states, in the DFT code (121 atoms): 32 s on one H200.", "HSE06 saddle search and search for lower states, in the DFT code (121 atoms): 37 s on one H200.", "PBEsol relaxation and search for lower states of the perfect supercell, in the DFT code (120 atoms): 44 s on 8 vCPUs (AMD EPYC).", "PBEsol relaxation and search for lower states, in the DFT code (121 atoms): 64 s on 8 vCPUs (AMD EPYC).", "PBEsol saddle search and search for lower states, in the DFT code (121 atoms): 330 s on 8 vCPUs (AMD EPYC)."]}